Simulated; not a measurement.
{"formula": "BaRhNbO6", "space_group": "C2", "property": "relaxed structure and formation energy", "method": {"name": "r²SCAN", "program": "dft", "known_error": "On oxides and halides in our tests, it missed measured formation enthalpies by 0.07 eV per atom and volumes by 1% on average. Its competing phases and elements may have used any of our builds. Put on one zero, their energies agreed within 0.13 meV per atom in nine of ten, but about one magnetic run in fifty ended in another state."}, "notes": ["A learned potential took the relaxation's first steps, and DFT finished it. No distortion of lower symmetry was looked for, except any that an order of spins or orbitals brings, so the crystal may be unstable against one.", "The hull is built from a list of measured and predicted phases of these elements, in the same method. Most of those were relaxed by a learned potential and then loosely by DFT, which in a few left the potential's cell as it was.", "In our tests the cohesive energies of 22 transition metals missed by 0.4 eV per atom on average, and a compound carries its elements' errors in proportion.", "A label such as Ba1 counts that element's sites, in the structure's order.", "The formation energy is relative to bcc Ba, fcc Rh, bcc Nb and O₂ molecules.", "Our list of phases has no other structure of this formula, so none was compared.", "Its gap is called direct or indirect in the zone of the magnetic cell, which is twice as large as the crystal's primitive cell and folds its bands.", "The calculation leaves out spin–orbit coupling, which is strong on Rh, and can change or remove the moments, and with them the order and any gap.", "r²SCAN can choose the wrong magnetic order, or give one to a crystal that really has none."], "caution": "Some of these results are doubtful; see the notes after them.", "values": {"formation_energy_eV_per_atom": -2.158, "energy_above_hull_meV_per_atom": 109, "cohesive_energy_eV_per_atom": 5.6, "band_gap_eV": 0.57, "gap_is_direct": false, "least_direct_gap_eV": 0.62, "density_g_per_cm3": 5.23, "volume_Å3_per_atom": 15.15, "magnetic_order": "antiferromagnetic", "kind_of_order_is_decided_in_this_method": false, "net_moment_μB_per_formula_unit": 0.0, "dimensions_of_bonding": 3, "is_polar": true, "nearest_neighbours_Å": {"Rh–O": 1.87, "Nb–O": 1.89, "Ba–O": 2.63}, "neighbours": {"Ba1 and Ba2": "8 O (6 at 2.63 to 2.76 and 2 at 3.10 to 3.19 Å) [more O from 3.76 Å]", "Rh": "6 O at 1.87 to 2.06 Å [RhO₆ octahedron, uneven bonds, angles 78 to 101°]", "Nb": "6 O at 1.89 to 2.14 Å [NbO₆ octahedron, uneven bonds, angles 75 to 103°]", "O1, O3 and O4": "1 Nb at 1.89 to 1.95 Å, 1 Rh at 1.98 to 2.06 Å (Nb–O–Rh 100 to 105°) and 1 Ba at 2.63 to 2.76 Å", "O2 and O5": "1 Rh at 1.92 to 1.94 Å, 1 Nb at 2.05 to 2.07 Å (Rh–O–Nb 98 to 100°) and 2 Ba (1 at 2.67 to 2.68 and 1 at 3.10 to 3.19 Å)", "O6": "1 Rh at 1.87 Å, 1 Nb at 2.14 Å (Rh–O–Nb 101°) and 1 Ba at 2.74 Å"}, "shortest_distances_of_other_pairs_Å": {"Rh–Nb": 3.01, "Ba–Rh": 3.88}, "lowest_mixture_of_other_formulas": [{"formula": "Ba5Nb4O15", "space_group": "P-3m1", "share_of_atoms": 0.444, "formation_energy_eV_per_atom": -3.21, "structure_is_from": "the Materials Project"}, {"formula": "RhO2", "space_group": "P4_2/mnm", "share_of_atoms": 0.333, "formation_energy_eV_per_atom": -0.956, "structure_is_from": "the Materials Project"}, {"formula": "BaNb2O6", "space_group": "P2_1/c", "share_of_atoms": 0.167, "formation_energy_eV_per_atom": -3.121, "structure_is_from": "the Materials Project"}, {"formula": "O2", "space_group": "C2/m", "share_of_atoms": 0.056, "formation_energy_eV_per_atom": -0.028, "structure_is_from": "the Materials Project"}], "energy_above_that_mixture_meV_per_atom": 109}, "structure": {"cell": {"a": 12.403, "b": 9.027, "c": 5.328, "beta": 113.88}, "sites": [["Ba", "2a", 0, 0, 0], ["Ba", "2b", 0, 0.4251, 0.5], ["Rh", "4c", 0.2489, 0.2939, 0.2692], ["Nb", "4c", 0.2287, 0.6355, 0.2048], ["O", "4c", 0.1481, 0.4686, 0.2671], ["O", "4c", 0.1487, 0.2479, 0.8899], ["O", "4c", 0.1521, 0.6436, 0.8061], ["O", "4c", 0.1534, 0.7896, 0.3122], ["O", "4c", 0.154, 0.1698, 0.3922], ["O", "4c", 0.1611, 0.9494, 0.778]], "relaxed_in": "r²SCAN", "before_relaxation": {"source": "a calculated one from the Alexandria database", "space_group": "P312", "cell": {"a": 5.372, "c": 5.776}, "sites": [["Ba", "1a", 0, 0, 0], ["Rh", "1d", "1/3", "2/3", 0.5], ["Nb", "1f", "2/3", "1/3", 0.5], ["O", "6l", 0.0042, 0.3874, 0.3075]]}}, "notes_on_the_results": {"notes": ["The lowest orders lie so close that the rougher and the final runs rank them differently, so the kind of order isn't decided.", "The crystal's relaxation began in space group P312 with 9 atoms in the primitive cell, and didn't keep that symmetry.", "Through its 8 O, each Ba shares edges with 2 Ba, 2 Rh and 2 Nb, and corners with 4 Rh and 4 Nb. Through its 6 O, Rh shares edges with 2 Ba and 3 Nb, and corners with 4 Ba. Through its 6 O, Nb shares edges with 2 Ba and 3 Rh, and corners with 4 Ba.", "The pattern of the opposed spins is in doubt, since the order that was lowest in rougher runs seems to lack a change of structure by which the ground state gained.", "Against the structure on which the magnetic orders were first compared, the lowest one's relaxation strains the crystal by up to 1.6% and shifts atoms by up to 0.34 Å.", "Without a U, the gap in r²SCAN of a compound with moments on an open d shell can be several times too narrow."]}, "run_times": {"relaxation_and_ground_state": ["The learned potential PET-MAD, first guess at the structure, which DFT may not use (9 atoms): 12 s on 4 vCPUs (AMD EPYC).", "r²SCAN single point, 12 runs (9 atoms): from 12 s (294 k-points, light settings) to 27 s (294 k-points, spin-polarised, light settings) on 4 vCPUs (AMD EPYC), summing to 4.1 min.", "r²SCAN single point, 13 runs (spin-polarised): from 5 s (18 atoms, 147 k-points, light settings) to 2.8 min (36 atoms, 192 k-points) on 16 vCPUs, summing to 11 min.", "r²SCAN relaxation, 4 runs (spin-polarised): from 15 s (9 atoms, 7×7×7 k-mesh, 6 steps) to 6.2 min (36 atoms, 80 k-points, 20 steps) on 16 vCPUs (AMD EPYC), summing to 7.5 min.", "r²SCAN single point with band energies, 2 runs (36 atoms, 192 k-points, spin-polarised): 3.0 min (bands at 37 k-points) and 4.5 min (bands at 155 k-points) on 16 vCPUs (AMD EPYC).", "Together these used 7.2 vCPU-hours."]}}